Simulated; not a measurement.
{"formula": "KBiVCl6", "space_group": "P-31c", "property": "refractive index and optical absorption", "method": {"name": "r²SCAN+U+rVV10 by independent particles, moved to HSE06's gap, without excitons, local fields, phonons or spin–orbit coupling", "program": "dft", "known_error": "In our test on PbTe, whose gap spin–orbit coupling nearly closes, this method falsely made it a solar cell of 28% efficiency."}, "notes": ["In a magnet one shift for all transitions is crude, and those within an ion's own shell, which colour many such crystals, are missing. If p, d or f levels of Bi form a band edge, spin–orbit coupling mixes them, which can brighten a weak or forbidden transition, though not one that parity forbids, and can shrink the spread between polarisations.", "The onsets share the error of HSE06's gap. In our tests on 44 magnetic insulators of 3d metals, HSE06 missed the measured gap, mostly an edge of absorption, by 0.7 eV on average, and was usually too wide.", "The remaining notes are on the crystal's structure and ground state.", "In our tests on five chlorides and bromides, the gap in r²SCAN with a U was up to 1.5 eV too narrow.", "With spin–orbit coupling a gap in r²SCAN+U+rVV10 is usually too narrow, so it needn't be nearer the real one than the gap without.", "r²SCAN+U+rVV10 can choose the wrong magnetic order, or give one to a crystal that really has none."], "caution": "Some of these results are doubtful; see the notes after them.", "structure": {"cell": {"a": 6.778, "c": 13.124}, "sites": [["K", "2b", 0, 0, 0], ["Bi", "2c", "1/3", "2/3", 0.25], ["V", "2d", "2/3", "1/3", 0.25], ["Cl", "12i", 0.0242, 0.379, 0.6376]], "relaxed_in": "r²SCAN+U+rVV10 (U = 1 eV on V)", "starting_structure": "a calculated one from the Alexandria database"}, "values": {"refractive_index_at_long_wavelengths": 1.85, "electronic_permittivity": 3.43, "refractive_index_at_589_nm": 1.9, "refractive_index_at_589_nm_by_polarisation": {"across c": 1.93, "along c": 1.86}, "birefringence_at_long_wavelengths": 0.061, "birefringence_at_589_nm": 0.073, "abbe_number": 21, "onset_of_direct_absorption_at_1_per_μm_eV": 3.31, "onset_above_band_gap_eV": 0.16, "onset_of_direct_absorption_at_10_per_μm_eV": 3.72, "direct_absorption_at_589_nm_per_μm": 0, "efficiency_of_an_ideal_solar_cell_0.5_μm_thick_by_direct_absorption_percent": 1.9}, "ground_state": {"method": "r²SCAN+U+rVV10", "program": "dft", "energy_above_hull_meV_per_atom": 27, "magnetic_order": "ferromagnetic", "kind_of_order_is_decided_in_this_method": false}, "notes_on_the_results": {"notes": ["Spin–orbit coupling takes much of r²SCAN+U+rVV10's gap, so this spectrum, which lacks it, may be far from the real one.", "Every transition is moved up by 0.68 eV, which makes the least direct gap 3.15 eV, as in HSE06. That is also its band gap.", "The transition across r²SCAN+U+rVV10's least direct gap, at Γ, is weak: its Kane energy 2|p|²/m is 0.02 eV, as a mean over polarisations (0.00 across c and 0.07 along c). The first transition at that point whose mean Kane energy is 1 eV or more lies 2.21 eV higher.", "Some polarisation reaches 1 per μm at 3.26 eV, and at 3.35 eV all of them do, a spread of 0.09 eV. By axis, it is first reached at 3.35 eV across c and 3.26 eV along c.", "Up to 10 eV, the mean ε₂, smoothed by 0.1 eV, has 5 peaks, of which the lowest in energy and the most prominent are 0.90 at 3.8 eV, 4.9 at 5.7 eV, 5.4 at 7.0 eV and 2.8 at 8.4 eV.", "Sunlight (AM1.5G) offers 1.2 mA/cm² above the band gap of 3.15 eV, of which a film 500 nm thick on a mirror, with no reflection at its front, absorbs 0.7. With only the radiative loss of a perfect absorber with that gap, a film's efficiency would be 1.9%.", "Spin–orbit coupling, which is left out, narrows the band gap by an estimated 0.99 eV, and may move the onsets by as much. The Abbe number would be lower, with the edge so near to blue light. A solar cell's efficiency could be far from this one.", "The remaining notes are on the crystal's structure and ground state.", "The magnetic order is undecided, since the lowest states are too close to rank with confidence.", "The gap depends on the order: in r²SCAN+U+rVV10 and on the same k-points, another state, with opposed spins and no net moment, has a gap that is 0.06 eV wider."]}, "run_times": {"this_property": ["HSE06 single point with band energies (18 atoms, 18 k-points, bands at 4 k-points, spin-polarised): 1.7 min on 16 vCPUs (Intel Xeon).", "r²SCAN+U+rVV10 single point with independent-particle optics (18 atoms, 75 k-points, 184 bands, k·p interpolation between the k-points, spin-polarised): 44 s on 16 vCPUs (Intel Xeon).", "r²SCAN+U+rVV10 single point with independent-particle optics (18 atoms, 75 k-points, 1 k-point for the optics, 44 empty bands, spin-polarised): 39 s on 16 vCPUs (Intel Xeon).", "Together these used 49 vCPU-minutes."]}}